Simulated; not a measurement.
{"formula": "HfZrO4", "space_group": "P-4m2", "property": "core-level binding energy in X-ray photoemission", "of": {"line": "Zr 3d5/2"}, "method": {"name": "HSE06 without the valence electrons' spin–orbit coupling, with a core electron taken out of one atom in a supercell of 48 atoms, and the valence electrons relaxed (ΔSCF)", "program": "dft", "known_error": "In our tests without moments, this calculation in HSE06 put 15 measured lines of elements past Ti too low by 0.4 to 2.8 eV, so only differences between one element's crystals should be set against measurements."}, "notes": ["The hole leaves the supercell charged. The DFT code adds 0.52 eV for its periodic images, with the electrons' permittivity of 4.5 to 5.1 that it gives in r²SCAN.", "Counted from the valence band's top, an energy tells as much of that top as of the atom's charge, and a spectrum that is counted from the Fermi level would lie higher.", "The energies are the calculation's own, with no measured line to set their scale. In the supercell, the DFT code's search for a lower state of the electrons was off. Satellites, vibrations and surfaces are left out.", "The remaining notes are on the crystal's structure and ground state.", "The gap in r²SCAN is typically 20 to 30% too narrow, by our tests."], "values": {"binding_energy_from_the_valence_band_top_eV": 177.95, "counted_from": "the valence band's top"}, "structure": {"cell": {"a": 3.589, "c": 5.215}, "sites": [["Hf", "1a", 0, 0, 0], ["Zr", "1c", 0.5, 0.5, 0.5], ["O", "2g", 0, 0.5, 0.1951], ["O", "2g", 0, 0.5, 0.6979]], "relaxed_in": "r²SCAN", "starting_structure": "an ordered model of a disordered alloy, made by putting other elements into a structure from the Materials Project or the Crystallography Open Database and relaxing it with the learned potential PET-OMat"}, "ground_state": {"method": "r²SCAN", "program": "dft", "energy_above_hull_meV_per_atom": 38, "magnetic_order": "none"}, "notes_on_the_results": {"notes": ["The same calculation in plain r²SCAN gives 179.80 eV. Part of that difference is the core's own, and alike in all of the element's crystals."]}, "run_times": {"this_property": ["HSE06 single point (6 atoms, 64 k-points): 8 s on 16 vCPUs (AMD EPYC).", "r²SCAN DFPT permittivity and Born charges with their ground state (6 atoms, 150 k-points, further k-points of its own for the field's response): 7 s on 4 vCPUs (AMD EPYC).", "pydefect, image-charge correction: 2 s on 4 vCPUs (Intel Xeon).", "HSE06 ΔSCF core-level binding energy from a ground state and a spin-polarised core-hole run (48 atoms, 2×2×2 k-mesh): 8.1 min on 16 vCPUs (AMD EPYC).", "r²SCAN single point (6 atoms, 64 k-points): 4 s on 4 vCPUs (AMD EPYC).", "r²SCAN ΔSCF core-level binding energy from a ground state and a spin-polarised core-hole run (48 atoms, 2×2×2 k-mesh): 24 s on 16 vCPUs (AMD EPYC).", "Together these used 2.3 vCPU-hours."]}}